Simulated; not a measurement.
{"formula": "Y5Co2Sb", "space_group": "Fmmm", "property": "relaxed structure and formation energy", "method": {"name": "r²SCAN", "program": "dft", "known_error": "On magnetic metals in our tests, it missed measured formation enthalpies by 0.08 eV per atom and volumes by 2% on average. Its competing phases and elements may have used any of our builds. Put on one zero, their energies agreed within 0.13 meV per atom in nine of ten, but about one magnetic run in fifty ended in another state."}, "notes": ["A learned potential took the relaxation's first steps, and DFT finished it. No distortion of lower symmetry was looked for, except any that an order of spins or orbitals brings, so the crystal may be unstable against one.", "The values with spin–orbit coupling rest on a further run, with no atom moved and the spins started along c. All the others leave it out.", "The hull is built from a list of measured and predicted phases of these elements, in the same method. Most of those were relaxed by a learned potential and then loosely by DFT, which in a few left the potential's cell as it was.", "In our tests the cohesive energies of 22 transition metals missed by 0.4 eV per atom on average, and a compound carries its elements' errors in proportion.", "The states at the Fermi level are averaged over about 0.1 eV.", "A label such as Y1 counts that element's sites, in the structure's order.", "The formation energy is relative to hcp Y (ferromagnetic in r²SCAN, unlike the real metal; the moments lower that metal by about 40 meV per Y atom), ferromagnetic fcc Co (lower in r²SCAN than its usual form) and rhombohedral Sb.", "Our list of phases has no other structure of this formula, so none was compared.", "r²SCAN puts the magnetic metals Cr, Fe and Co too low in energy beside many of their compounds, so one that has been made can seem unstable, most of all where that element is among its competing phases. In our tests, the formation energies of CoSb, Co₂P, Zr₂Co, HfCo₂, FeGe, FeSi and Cr₃Si lay about 0.1 to 0.2 eV per atom above measured ones, but those of Pt's alloys with Cr or Fe (CrPt₃, FePt, FePt₃ and Fe₃Pt) lay about as far below.", "r²SCAN can give a metal moments that are too large, or that the real one lacks, and can choose the wrong order."], "caution": "Some of these results are doubtful; see the notes after them.", "values": {"formation_energy_eV_per_atom": -0.396, "energy_above_hull_meV_per_atom": 39, "cohesive_energy_eV_per_atom": 4.47, "band_gap_eV": 0.0, "states_at_fermi_level_per_eV_per_atom": 0.51, "unenhanced_sommerfeld_coefficient_mJ_per_K2_per_mol_of_atoms": 1.21, "density_g_per_cm3": 5.72, "volume_Å3_per_atom": 24.81, "magnetic_order": "antiferromagnetic", "kind_of_order_is_decided_in_this_method": true, "net_moment_μB_per_formula_unit": 0.0, "formation_energy_with_spin_orbit_eV_per_atom": -0.397, "band_gap_with_spin_orbit_eV": 0.0, "states_at_fermi_level_with_spin_orbit_per_eV_per_atom": 0.51, "dimensions_of_bonding": 3, "is_polar": false, "nearest_neighbours_Å": {"Co–Co": 2.29, "Y–Co": 2.83, "Y–Sb": 3.22}, "neighbours": {"Y1": "4 Co (2 at 2.97 and 2 at 3.14 Å), 2 Sb at 3.37 Å and 8 Y (4 at 3.41 and 4 at 3.45 Å)", "Y2": "3 Co (2 at 2.83 and 1 at 2.92 Å), 2 Sb at 3.22 Å and 4 Y (2 at 3.45, 1 at 3.48 and 1 at 3.51 Å)", "Y3": "3 Co (2 at 2.88 and 1 at 3.12 Å), 2 Sb at 3.31 Å and 4 Y (1 at 3.39, 2 at 3.41 and 1 at 3.56 Å)", "Co1": "1 Co at 2.29 Å and 8 Y (4 at 2.83, 2 at 3.12 and 2 at 3.14 Å)", "Co2": "8 Y (4 at 2.88, 2 at 2.92 and 2 at 2.97 Å) and 1 Co at 3.00 Å", "Sb": "10 Y (4 at 3.22, 4 at 3.31 and 2 at 3.37 Å)"}, "lowest_mixture_of_other_formulas": [{"formula": "Y12Co5Sb", "space_group": "Immm", "share_of_atoms": 0.45, "formation_energy_eV_per_atom": -0.234, "structure_is_from": "Alexandria"}, {"formula": "Y5CoSb2", "space_group": "Pnma", "share_of_atoms": 0.4, "formation_energy_eV_per_atom": -0.781, "structure_is_by_analogy": true}, {"formula": "YCo", "space_group": "R-3m", "share_of_atoms": 0.15, "formation_energy_eV_per_atom": -0.116, "structure_is_from": "the Materials Project"}], "energy_above_that_mixture_meV_per_atom": 39}, "structure": {"cell": {"a": 10.81, "b": 10.89, "c": 13.487}, "sites": [["Y", "8e", 0.25, 0.25, 0], ["Y", "16m", 0, 0.16, 0.142], ["Y", "16n", 0.1567, 0, 0.3679], ["Co", "8g", 0.106, 0, 0], ["Co", "8h", 0, 0.3623, 0], ["Sb", "8f", 0.25, 0.25, 0.25]], "relaxed_in": "r²SCAN", "before_relaxation": {"source": "a calculated one, made by putting other elements into a structure from the Materials Project or the Crystallography Open Database and relaxing it with the learned potential PET-OMat", "space_group": "I4/mcm", "cell": {"a": 7.645, "c": 13.288}, "sites": [["Y", "4c", 0, 0, 0], ["Y", "16l", 0.1572, 0.6572, 0.1341], ["Co", "8h", 0.3634, 0.8634, 0], ["Sb", "4a", 0, 0, 0.25]]}}, "notes_on_the_results": {"notes": ["The crystal's relaxation began in space group I4/mcm with 16 atoms in the primitive cell, and didn't keep that symmetry.", "Against the structure on which the magnetic orders were first compared, the lowest one's relaxation strains the crystal by up to 1.2% and shifts atoms by up to 0.28 Å."]}, "run_times": {"relaxation_and_ground_state": ["The learned potential PET-OMat, first guess at the structure, which DFT may not use (16 atoms): 15 s on 4 vCPUs (AMD EPYC).", "r²SCAN single point, 2 runs (16 atoms): 15 s (5×5×5 k-mesh, light settings) and 20 s (3×3×3 k-mesh, spin-polarised) on 4 vCPUs (AMD EPYC).", "r²SCAN single point, 18 runs (spin-polarised): from 11 s (16 atoms, 128 k-points, light settings) to 2.0 min (32 atoms, 128 k-points) on 16 vCPUs, summing to 13 min.", "r²SCAN relaxation, 3 runs (spin-polarised): from 55 s (16 atoms, 5×5×5 k-mesh, 6 steps) to 3.8 min (32 atoms, 60 k-points, 14 steps) on 16 vCPUs, summing to 6.8 min.", "r²SCAN single point (32 atoms, 64 k-points, spin-polarised, light settings): 5.3 min on 16 vCPUs (AMD EPYC).", "r²SCAN single point with band energies (32 atoms, 128 k-points, bands at 76 k-points, spin-polarised): 2.8 min on 16 vCPUs (AMD EPYC).", "r²SCAN single point with density of states (32 atoms, 32 k-points, 256-point k-mesh for the density of states, spin-polarised): 66 s on 16 vCPUs (AMD EPYC).", "r²SCAN+SOC single point with density of states (32 atoms, 32 k-points, 256-point k-mesh for the density of states): 4.0 min on 16 vCPUs (AMD EPYC).", "Together these used 8.8 vCPU-hours."]}}